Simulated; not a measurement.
{"material": "amorphous Ta₀.₆Al₀.₄O₂.₁ on GaN", "family": "amorphous insulators on GaN and silicon carbide", "design": {"channel": "GaN", "host": "Ta", "guest": "Al", "share": 0.4, "nitrogen": 0}, "what": "one periodic stack of amorphous Ta₀.₆Al₀.₄O₂.₁ and GaN(0001), with two interfaces", "formula": "Al14Ga120Ta22H18N120O85", "method": "Quenched from the melt with the learned potential PET-MAD, and partly relaxed in r²SCAN with the channel's inner planes held. The barriers use this stack's line-up, HSE06 edges for the channel, and dielectric-dependent PBE0 edges for the vibrating glass. The channel is two mirrored halves, whose backs are capped with hydrogen and face each other across a gap.", "check_against_measurements": {"summary": "Barriers for holes were compared with 18 photoemission values from three groups, mostly of simple oxides on GaN. A change of insulator within one group's values was 0.63 eV off, against 1.03 eV for predicting no change, but among the metal oxides alone it was hardly better than predicting no change. Barriers for electrons failed the same check (1.6 eV off, no better than no change), and oxynitrides, the interface's own dipole and the other properties are unchecked.", "properties": {"barrier for holes": {"bar": "missed, with an error in a change of 0.63 eV, where 0.5 was allowed and predicting no change gives 1.03", "least_change_taken_as_resolved": "0.65 eV"}}, "failed": {"barrier for electrons": "an error in a change of 1.63 eV, against a bar of 0.50 and 1.60 for predicting no change"}}, "known_limit": "Against 12 measured cases on GaN and SiC, ten of this method's conduction edges were within about 0.8 eV, as often high as low. MgO's was about 3 eV too low, and that of an oxide of Al and Ti 1.5 eV too high. So a change in the barrier for electrons between insulators was no better than predicting none.", "caveats": ["By our own rule, a cell is partly crystallised if its cations' strongest Bragg peak is over half a perfect crystal's. Glassy ones have 0.15 to 0.4 of it, and some lie between.", "The hybrid's gaps of these glasses can miss those of real films by about 2 eV either way. Silica's is 9.9 eV against a measured 8.9 (Afanas'ev and Stesmans, 2000), and MgO's barriers on GaN are 2.3 eV for holes and 0.1 for electrons, against a measured 1.2 and 2.8 (Supardan and colleagues, 2019)."], "against_photoemission": "This very pair wasn't compared. In the check's Ta₂O₅ on GaN, the insulator's conduction edge over the channel's valence edge is 0.78 eV above one group's measured value, and the barrier for holes is 0.44 eV above one group's measured value. This design may miss by another amount.", "quench_ps": 13.8, "partly_crystallised": false, "strongest_bragg_peak_of_the_cations": 0.255, "barriers_ev": {"electrons": 2.025, "holes": 1.189}, "r2scan_gap_at_one_k_point_ev": 2.393, "largest_force_left_ev_angstrom": 0.112, "structure_from_learned_potential": {"lattice_angstrom": [[9.567, 5.524, 0.0], [-9.567, 5.524, 0.0], [0.0, 0.0, 45.939]], "sites_fractional": [["Ga", 0.0055, 0.5081, 0.613], ["Ga", 0.1668, 0.8366, 0.6076], ["Ga", 0.0052, 0.006, 0.6128], ["Ga", 0.1669, 0.3394, 0.6112], ["Ga", 0.3307, 0.6665, 0.6085], ["Ga", 0.3345, 0.1759, 0.6132], ["Ga", 0.5, 0.5042, 0.608], ["Ga", 0.6662, 0.8375, 0.607], ["Ga", 0.5028, 0.0052, 0.6096], ["Ga", 0.6678, 0.336, 0.6131], ["Ga", 0.8356, 0.6771, 0.6094], ["Ga", 0.8325, 0.1715, 0.6109], ["N", 0.1668, 0.6696, 0.5953], ["N", 0.3356, 0.0084, 0.598], ["N", 0.1668, 0.1717, 0.5978], ["N", 0.3321, 0.5016, 0.5952], ["N", 0.4985, 0.8362, 0.5955], ["N", 0.5032, 0.336, 0.5972], ["N", 0.667, 0.6708, 0.5954], ["N", 0.8375, 0.0052, 0.5975], ["N", 0.6668, 0.1724, 0.5963], ["N", 0.8352, 0.5059, 0.5993], ["N", 0.0012, 0.8416, 0.5955], ["N", 0.9993, 0.3387, 0.5976], ["Ga", 0.166, 0.6661, 0.5536], ["Ga", 0.3341, 0.0022, 0.5547], ["Ga", 0.1667, 0.1671, 0.555], ["Ga", 0.3326, 0.4996, 0.5535], ["Ga", 0.4992, 0.8336, 0.5535], ["Ga", 0.5005, 0.3325, 0.5547], ["Ga", 0.6667, 0.6667, 0.5533], ["Ga", 0.8354, 0.0017, 0.5545], ["Ga", 0.6669, 0.1679, 0.5542], ["Ga", 0.8337, 0.5001, 0.5554], ["Ga", 0.9998, 0.835, 0.5537], ["Ga", 0.0002, 0.3345, 0.5549], ["N", 0.0, 0.5, 0.5403], ["N", 0.1667, 0.8333, 0.5403], ["N", 0.0, 0.0, 0.5403], ["N", 0.1667, 0.3333, 0.5403], ["N", 0.3333, 0.6667, 0.5403], ["N", 0.3333, 0.1667, 0.5403], ["N", 0.5, 0.5, 0.5403], ["N", 0.6667, 0.8333, 0.5403], ["N", 0.5, 0.0, 0.5403], ["N", 0.6667, 0.3333, 0.5403], ["N", 0.8333, 0.6667, 0.5403], ["N", 0.8333, 0.1667, 0.5403], ["Ga", 0.0, 0.5, 0.4977], ["Ga", 0.1667, 0.8333, 0.4977], ["Ga", 0.0, 0.0, 0.4977], ["Ga", 0.1667, 0.3333, 0.4977], ["Ga", 0.3333, 0.6667, 0.4977], ["Ga", 0.3333, 0.1667, 0.4977], ["Ga", 0.5, 0.5, 0.4977], ["Ga", 0.6667, 0.8333, 0.4977], ["Ga", 0.5, 0.0, 0.4977], ["Ga", 0.6667, 0.3333, 0.4977], ["Ga", 0.8333, 0.6667, 0.4977], ["Ga", 0.8333, 0.1667, 0.4977], ["N", 0.1667, 0.6667, 0.4838], ["N", 0.3333, 1.0, 0.4838], ["N", 0.1667, 0.1667, 0.4838], ["N", 0.3333, 0.5, 0.4838], ["N", 0.5, 0.8333, 0.4838], ["N", 0.5, 0.3333, 0.4838], ["N", 0.6667, 0.6667, 0.4838], ["N", 0.8333, 1.0, 0.4838], ["N", 0.6667, 0.1667, 0.4838], ["N", 0.8333, 0.5, 0.4838], ["N", 0.0, 0.8333, 0.4838], ["N", 1.0, 0.3333, 0.4838], ["Ga", 0.1667, 0.6667, 0.4412], ["Ga", 0.3333, 1.0, 0.4412], ["Ga", 0.1667, 0.1667, 0.4412], ["Ga", 0.3333, 0.5, 0.4412], ["Ga", 0.5, 0.8333, 0.4412], ["Ga", 0.5, 0.3333, 0.4412], ["Ga", 0.6667, 0.6667, 0.4412], ["Ga", 0.8333, 1.0, 0.4412], ["Ga", 0.6667, 0.1667, 0.4412], ["Ga", 0.8333, 0.5, 0.4412], ["Ga", 0.0, 0.8333, 0.4412], ["Ga", 1.0, 0.3333, 0.4412], ["N", 0.0, 0.5, 0.4272], ["N", 0.1667, 0.8333, 0.4272], ["N", 0.0, 0.0, 0.4272], ["N", 0.1667, 0.3333, 0.4272], ["N", 0.3333, 0.6667, 0.4272], ["N", 0.3333, 0.1667, 0.4272], ["N", 0.5, 0.5, 0.4272], ["N", 0.6667, 0.8333, 0.4272], ["N", 0.5, 0.0, 0.4272], ["N", 0.6667, 0.3333, 0.4272], ["N", 0.8333, 0.6667, 0.4272], ["N", 0.8333, 0.1667, 0.4272], ["Ga", 0.0, 0.5, 0.3846], ["Ga", 0.1667, 0.8333, 0.3846], ["Ga", 0.0, 0.0, 0.3846], ["Ga", 0.1667, 0.3333, 0.3846], ["Ga", 0.3333, 0.6667, 0.3846], ["Ga", 0.3333, 0.1667, 0.3846], ["Ga", 0.5, 0.5, 0.3846], ["Ga", 0.6667, 0.8333, 0.3846], ["Ga", 0.5, 0.0, 0.3846], ["Ga", 0.6667, 0.3333, 0.3846], ["Ga", 0.8333, 0.6667, 0.3846], ["Ga", 0.8333, 0.1667, 0.3846], ["N", 0.1667, 0.6667, 0.3707], ["N", 0.3333, 1.0, 0.3707], ["N", 0.1667, 0.1667, 0.3707], ["N", 0.3333, 0.5, 0.3707], ["N", 0.5, 0.8333, 0.3707], ["N", 0.5, 0.3333, 0.3707], ["N", 0.6667, 0.6667, 0.3707], ["N", 0.8333, 1.0, 0.3707], ["N", 0.6667, 0.1667, 0.3707], ["N", 0.8333, 0.5, 0.3707], ["N", 0.0, 0.8333, 0.3707], ["N", 1.0, 0.3333, 0.3707], ["H", 0.3333, 1.0, 0.3485], ["H", 0.1667, 0.1667, 0.3485], ["H", 0.3333, 0.5, 0.3485], ["H", 0.5, 0.8333, 0.3485], ["H", 0.6667, 0.6667, 0.3485], ["H", 0.6667, 0.1667, 0.3485], ["H", 0.8333, 0.5, 0.3485], ["H", 0.0, 0.8333, 0.3485], ["H", 1.0, 0.3333, 0.3485], ["Ga", 0.9952, 0.4993, 0.9997], ["Ga", 0.1589, 0.8293, 0.9967], ["Ga", 0.995, 0.9965, 0.9996], ["Ga", 0.1638, 0.3274, 0.0039], ["Ga", 0.327, 0.6626, 0.9997], ["Ga", 0.3291, 0.1616, 0.9999], ["Ga", 0.4916, 0.4958, 0.9993], ["Ga", 0.6602, 0.8298, 0.001], ["Ga", 0.4973, 0.9974, 0.9997], ["Ga", 0.662, 0.3283, 0.0035], ["Ga", 0.8245, 0.6599, 0.0017], ["Ga", 0.8344, 0.1684, 0.9992], ["N", 0.1626, 0.6664, 0.0128], ["N", 0.3291, 0.9934, 0.013], ["N", 0.1618, 0.1586, 0.0153], ["N", 0.3306, 0.4998, 0.0151], ["N", 0.4938, 0.8291, 0.0136], ["N", 0.4933, 0.3311, 0.0136], ["N", 0.6585, 0.663, 0.0142], ["N", 0.8283, 0.9976, 0.013], ["N", 0.6648, 0.1606, 0.0143], ["N", 0.8298, 0.4976, 0.0157], ["N", 0.9929, 0.8284, 0.0133], ["N", 0.9983, 0.3345, 0.0142], ["Ga", 0.1662, 0.6673, 0.0557], ["Ga", 0.3325, 0.9984, 0.0557], ["Ga", 0.1663, 0.1649, 0.0571], ["Ga", 0.334, 0.501, 0.057], ["Ga", 0.4989, 0.8327, 0.0563], ["Ga", 0.4984, 0.3333, 0.0565], ["Ga", 0.6655, 0.666, 0.0566], ["Ga", 0.8333, 0.0, 0.0561], ["Ga", 0.6666, 0.165, 0.0567], ["Ga", 0.8338, 0.5003, 0.0573], ["Ga", 1.0, 0.833, 0.0559], ["Ga", 0.9994, 0.334, 0.0567], ["N", 0.0, 0.5, 0.0705], ["N", 0.1667, 0.8333, 0.0705], ["N", 0.0, 0.0, 0.0705], ["N", 0.1667, 0.3333, 0.0705], ["N", 0.3333, 0.6667, 0.0705], ["N", 0.3333, 0.1667, 0.0705], ["N", 0.5, 0.5, 0.0705], ["N", 0.6667, 0.8333, 0.0705], ["N", 0.5, 0.0, 0.0705], ["N", 0.6667, 0.3333, 0.0705], ["N", 0.8333, 0.6667, 0.0705], ["N", 0.8333, 0.1667, 0.0705], ["Ga", 0.0, 0.5, 0.1131], ["Ga", 0.1667, 0.8333, 0.1131], ["Ga", 0.0, 0.0, 0.1131], ["Ga", 0.1667, 0.3333, 0.1131], ["Ga", 0.3333, 0.6667, 0.1131], ["Ga", 0.3333, 0.1667, 0.1131], ["Ga", 0.5, 0.5, 0.1131], ["Ga", 0.6667, 0.8333, 0.1131], ["Ga", 0.5, 0.0, 0.1131], ["Ga", 0.6667, 0.3333, 0.1131], ["Ga", 0.8333, 0.6667, 0.1131], ["Ga", 0.8333, 0.1667, 0.1131], ["N", 0.1667, 0.6667, 0.127], ["N", 0.3333, 1.0, 0.127], ["N", 0.1667, 0.1667, 0.127], ["N", 0.3333, 0.5, 0.127], ["N", 0.5, 0.8333, 0.127], ["N", 0.5, 0.3333, 0.127], ["N", 0.6667, 0.6667, 0.127], ["N", 0.8333, 1.0, 0.127], ["N", 0.6667, 0.1667, 0.127], ["N", 0.8333, 0.5, 0.127], ["N", 0.0, 0.8333, 0.127], ["N", 1.0, 0.3333, 0.127], ["Ga", 0.1667, 0.6667, 0.1696], ["Ga", 0.3333, 1.0, 0.1696], ["Ga", 0.1667, 0.1667, 0.1696], ["Ga", 0.3333, 0.5, 0.1696], ["Ga", 0.5, 0.8333, 0.1696], ["Ga", 0.5, 0.3333, 0.1696], ["Ga", 0.6667, 0.6667, 0.1696], ["Ga", 0.8333, 1.0, 0.1696], ["Ga", 0.6667, 0.1667, 0.1696], ["Ga", 0.8333, 0.5, 0.1696], ["Ga", 0.0, 0.8333, 0.1696], ["Ga", 1.0, 0.3333, 0.1696], ["N", 0.0, 0.5, 0.1835], ["N", 0.1667, 0.8333, 0.1835], ["N", 0.0, 0.0, 0.1835], ["N", 0.1667, 0.3333, 0.1835], ["N", 0.3333, 0.6667, 0.1835], ["N", 0.3333, 0.1667, 0.1835], ["N", 0.5, 0.5, 0.1835], ["N", 0.6667, 0.8333, 0.1835], ["N", 0.5, 0.0, 0.1835], ["N", 0.6667, 0.3333, 0.1835], ["N", 0.8333, 0.6667, 0.1835], ["N", 0.8333, 0.1667, 0.1835], ["Ga", 0.0, 0.5, 0.2261], ["Ga", 0.1667, 0.8333, 0.2261], ["Ga", 0.0, 0.0, 0.2261], ["Ga", 0.1667, 0.3333, 0.2261], ["Ga", 0.3333, 0.6667, 0.2261], ["Ga", 0.3333, 0.1667, 0.2261], ["Ga", 0.5, 0.5, 0.2261], ["Ga", 0.6667, 0.8333, 0.2261], ["Ga", 0.5, 0.0, 0.2261], ["Ga", 0.6667, 0.3333, 0.2261], ["Ga", 0.8333, 0.6667, 0.2261], ["Ga", 0.8333, 0.1667, 0.2261], ["N", 0.1667, 0.6667, 0.2401], ["N", 0.3333, 1.0, 0.2401], ["N", 0.1667, 0.1667, 0.2401], ["N", 0.3333, 0.5, 0.2401], ["N", 0.5, 0.8333, 0.2401], ["N", 0.5, 0.3333, 0.2401], ["N", 0.6667, 0.6667, 0.2401], ["N", 0.8333, 1.0, 0.2401], ["N", 0.6667, 0.1667, 0.2401], ["N", 0.8333, 0.5, 0.2401], ["N", 0.0, 0.8333, 0.2401], ["N", 1.0, 0.3333, 0.2401], ["H", 0.3333, 1.0, 0.2623], ["H", 0.1667, 0.1667, 0.2623], ["H", 0.3333, 0.5, 0.2623], ["H", 0.5, 0.8333, 0.2623], ["H", 0.6667, 0.6667, 0.2623], ["H", 0.6667, 0.1667, 0.2623], ["H", 0.8333, 0.5, 0.2623], ["H", 0.0, 0.8333, 0.2623], ["H", 1.0, 0.3333, 0.2623], ["O", 0.1756, 0.6907, 0.9033], ["Al", 0.0836, 0.7562, 0.9223], ["O", 0.77, 0.9122, 0.7548], ["O", 0.9736, 0.5367, 0.7478], ["O", 0.653, 0.8409, 0.6487], ["O", 0.0795, 0.7795, 0.7813], ["O", 0.5452, 0.4406, 0.7992], ["O", 0.6404, 0.8031, 0.9592], ["O", 0.3853, 0.7075, 0.8494], ["O", 0.5635, 0.716, 0.7947], ["O", 0.5466, 0.3997, 0.6961], ["O", 0.3216, 0.133, 0.9605], ["Ta", 0.9015, 0.2327, 0.9205], ["Ta", 0.799, 0.4716, 0.9411], ["O", 0.6844, 0.7066, 0.9087], ["O", 0.8766, 0.4402, 0.8587], ["O", 0.7335, 0.0442, 0.9147], ["O", 0.919, 0.3118, 0.8125], ["Al", 0.5377, 0.5645, 0.7751], ["Al", 0.0916, 0.0418, 0.6894], ["O", 0.4169, 0.2238, 0.7537], ["Ta", 0.7349, 0.1375, 0.8233], ["O", 0.4897, 0.8089, 0.6989], ["Ta", 0.2232, 0.7173, 0.7754], ["O", 0.6756, 0.3266, 0.9646], ["O", 0.7006, 0.1844, 0.8591], ["Ta", 0.0294, 0.4972, 0.8351], ["Ta", 0.1715, 0.3137, 0.8824], ["Al", 0.7505, 0.0499, 0.7396], ["O", 0.1963, 0.6861, 0.6961], ["O", 0.4913, 0.0548, 0.7008], ["O", 0.6968, 0.5196, 0.8628], ["Al", 0.9694, 0.2377, 0.7826], ["O", 0.1303, 0.2815, 0.7692], ["O", 0.3417, 0.6755, 0.6484], ["O", 0.7049, 0.6369, 0.758], ["O", 0.7199, 0.4063, 0.7637], ["O", 0.4924, 0.2383, 0.8673], ["O", 0.8921, 0.5856, 0.8092], ["Ta", 0.4324, 0.8957, 0.7261], ["O", 0.2169, 0.2144, 0.7041], ["O", 0.1352, 0.8201, 0.6463], ["O", 0.647, 0.4175, 0.9132], ["O", 0.5781, 0.9889, 0.7518], ["Al", 0.1142, 0.8942, 0.7456], ["O", 0.4504, 0.8331, 0.9027], ["O", 0.7429, 0.063, 0.7016], ["O", 0.8338, 0.7261, 0.6483], ["O", 0.1342, 0.8355, 0.9574], ["O", 0.8645, 0.8236, 0.8044], ["Al", 0.4785, 0.7808, 0.8175], ["Al", 0.9095, 0.3754, 0.7279], ["O", 0.817, 0.338, 0.9115], ["Ta", 0.8653, 0.6003, 0.7682], ["O", 0.9041, 0.6421, 0.9132], ["O", 0.918, 0.9526, 0.7052], ["Al", 0.7487, 0.885, 0.7945], ["Ta", 0.2977, 0.7806, 0.8724], ["O", 0.8043, 0.1705, 0.6497], ["O", 0.0474, 0.5416, 0.6523], ["O", 0.6667, 0.3181, 0.6539], ["Ta", 0.6687, 0.1466, 0.6777], ["Ta", 0.256, 0.2559, 0.7462], ["O", 0.3331, 0.4955, 0.6949], ["Ta", 0.9855, 0.7877, 0.8264], ["O", 0.1898, 0.1958, 0.9129], ["Ta", 0.0629, 0.7198, 0.6797], ["O", 0.4807, 0.5173, 0.9575], ["Al", 0.796, 0.7933, 0.7334], ["Al", 0.7872, 0.6642, 0.8874], ["O", 0.9367, 0.7638, 0.7403], ["Ta", 0.1825, 0.5084, 0.678], ["Ta", 0.2886, 0.4749, 0.9405], ["O", 0.6421, 0.9337, 0.8231], ["O", 0.3145, 0.6375, 0.9588], ["O", 0.0971, 0.3841, 0.9216], ["O", 0.3641, 0.8261, 0.8007], ["O", 0.1208, 0.6987, 0.8448], ["O", 0.6312, 0.1801, 0.7993], ["O", 0.9723, 0.1872, 0.8861], ["O", 0.1384, 0.9238, 0.9069], ["O", 0.3955, 0.1631, 0.8114], ["O", 0.5232, 0.9897, 0.6496], ["Ta", 0.3185, 0.1133, 0.8471], ["O", 0.5207, 0.9808, 0.9596], ["O", 0.1791, 0.373, 0.6506], ["Ta", 0.1631, 0.0481, 0.937], ["O", 0.8586, 0.0762, 0.7997], ["O", 0.7654, 0.6147, 0.9624], ["O", 0.0468, 0.4005, 0.7049], ["O", 0.8693, 0.2268, 0.7509], ["O", 0.3459, 0.9619, 0.8625], ["O", 0.133, 0.5504, 0.7972], ["Ta", 0.8019, 0.8441, 0.6713], ["Ta", 0.6827, 0.3579, 0.8767], ["O", 0.8748, 0.5859, 0.689], ["O", 0.495, 0.503, 0.6474], ["O", 0.1434, 0.9647, 0.8316], ["O", 0.8789, 0.1942, 0.9601], ["O", 0.9685, 0.5141, 0.9603], ["O", 0.0051, 0.0037, 0.9595], ["O", 0.3368, 0.4698, 0.9008], ["O", 0.2071, 0.3264, 0.9657], ["O", 0.3938, 0.4467, 0.7541], ["O", 0.1448, 0.0596, 0.7529], ["Al", 0.4891, 0.8212, 0.662], ["O", 0.2368, 0.2303, 0.8554], ["Ta", 0.5452, 0.2885, 0.7833], ["Ta", 0.5795, 0.9026, 0.9321], ["Ta", 0.3908, 0.3759, 0.676], ["O", 0.7579, 0.3153, 0.7047], ["O", 0.118, 0.8979, 0.7], ["O", 0.2676, 0.884, 0.7448], ["O", 0.9069, 0.7779, 0.8617], ["Al", 0.6458, 0.6532, 0.9439], ["O", 0.3359, 0.7031, 0.7476], ["Al", 0.7134, 0.4305, 0.6856], ["O", 0.9981, 0.0055, 0.6543], ["O", 0.3244, 0.2085, 0.6524], ["O", 0.7011, 0.7227, 0.7005], ["O", 0.1332, 0.4357, 0.8566]]}, "structure_after_r2scan": {"lattice_angstrom": [[9.567, 5.524, 0.0], [-9.567, 5.524, 0.0], [0.0, 0.0, 45.939]], "sites_fractional": [["Ga", 0.0072, 0.5066, 0.613], ["Ga", 0.1683, 0.835, 0.608], ["Ga", 0.0069, 0.0044, 0.6132], ["Ga", 0.1679, 0.3373, 0.6107], ["Ga", 0.3323, 0.6647, 0.6084], ["Ga", 0.3363, 0.174, 0.6131], ["Ga", 0.5015, 0.5021, 0.6083], ["Ga", 0.6683, 0.8359, 0.6073], ["Ga", 0.5043, 0.0031, 0.6101], ["Ga", 0.6694, 0.3337, 0.6134], ["Ga", 0.8368, 0.6753, 0.6098], ["Ga", 0.834, 0.1693, 0.6109], ["N", 0.1685, 0.6684, 0.5954], ["N", 0.3373, 0.0065, 0.5981], ["N", 0.1682, 0.1698, 0.5978], ["N", 0.334, 0.5001, 0.5952], ["N", 0.5006, 0.8348, 0.5957], ["N", 0.5051, 0.3345, 0.5972], ["N", 0.6685, 0.6692, 0.5955], ["N", 0.8393, 0.0035, 0.5975], ["N", 0.668, 0.1704, 0.5965], ["N", 0.8366, 0.5045, 0.5995], ["N", 0.0028, 0.8401, 0.5959], ["N", 0.0002, 0.3374, 0.5975], ["Ga", 0.1662, 0.6661, 0.5537], ["Ga", 0.3344, 0.0019, 0.5548], ["Ga", 0.1667, 0.1667, 0.555], ["Ga", 0.333, 0.4996, 0.5536], ["Ga", 0.4996, 0.8336, 0.5536], ["Ga", 0.5009, 0.3324, 0.5548], ["Ga", 0.6669, 0.6666, 0.5535], ["Ga", 0.8357, 0.0015, 0.5546], ["Ga", 0.667, 0.1677, 0.5544], ["Ga", 0.8338, 0.5, 0.5555], ["Ga", 0.0, 0.8349, 0.554], ["Ga", 0.0002, 0.3344, 0.5549], ["N", 0.0, 0.5, 0.5403], ["N", 0.1667, 0.8333, 0.5403], ["N", 0.0, 0.0, 0.5403], ["N", 0.1667, 0.3333, 0.5403], ["N", 0.3333, 0.6667, 0.5403], ["N", 0.3333, 0.1667, 0.5403], ["N", 0.5, 0.5, 0.5403], ["N", 0.6667, 0.8333, 0.5403], ["N", 0.5, 0.0, 0.5403], ["N", 0.6667, 0.3333, 0.5403], ["N", 0.8333, 0.6667, 0.5403], ["N", 0.8333, 0.1667, 0.5403], ["Ga", 0.0, 0.5, 0.4977], ["Ga", 0.1667, 0.8333, 0.4977], ["Ga", 0.0, 0.0, 0.4977], ["Ga", 0.1667, 0.3333, 0.4977], ["Ga", 0.3333, 0.6667, 0.4977], ["Ga", 0.3333, 0.1667, 0.4977], ["Ga", 0.5, 0.5, 0.4977], ["Ga", 0.6667, 0.8333, 0.4977], ["Ga", 0.5, 0.0, 0.4977], ["Ga", 0.6667, 0.3333, 0.4977], ["Ga", 0.8333, 0.6667, 0.4977], ["Ga", 0.8333, 0.1667, 0.4977], ["N", 0.1667, 0.6667, 0.4838], ["N", 0.3333, 1.0, 0.4838], ["N", 0.1667, 0.1667, 0.4838], ["N", 0.3333, 0.5, 0.4838], ["N", 0.5, 0.8333, 0.4838], ["N", 0.5, 0.3333, 0.4838], ["N", 0.6667, 0.6667, 0.4838], ["N", 0.8333, 1.0, 0.4838], ["N", 0.6667, 0.1667, 0.4838], ["N", 0.8333, 0.5, 0.4838], ["N", 0.0, 0.8333, 0.4838], ["N", 1.0, 0.3333, 0.4838], ["Ga", 0.1667, 0.6667, 0.4412], ["Ga", 0.3333, 1.0, 0.4412], ["Ga", 0.1667, 0.1667, 0.4412], ["Ga", 0.3333, 0.5, 0.4412], ["Ga", 0.5, 0.8333, 0.4412], ["Ga", 0.5, 0.3333, 0.4412], ["Ga", 0.6667, 0.6667, 0.4412], ["Ga", 0.8333, 1.0, 0.4412], ["Ga", 0.6667, 0.1667, 0.4412], ["Ga", 0.8333, 0.5, 0.4412], ["Ga", 0.0, 0.8333, 0.4412], ["Ga", 1.0, 0.3333, 0.4412], ["N", 0.0, 0.5, 0.4272], ["N", 0.1667, 0.8333, 0.4272], ["N", 0.0, 0.0, 0.4272], ["N", 0.1667, 0.3333, 0.4272], ["N", 0.3333, 0.6667, 0.4272], ["N", 0.3333, 0.1667, 0.4272], ["N", 0.5, 0.5, 0.4272], ["N", 0.6667, 0.8333, 0.4272], ["N", 0.5, 0.0, 0.4272], ["N", 0.6667, 0.3333, 0.4272], ["N", 0.8333, 0.6667, 0.4272], ["N", 0.8333, 0.1667, 0.4272], ["Ga", 0.0, 0.5, 0.3846], ["Ga", 0.1667, 0.8333, 0.3846], ["Ga", 0.0, 0.0, 0.3846], ["Ga", 0.1667, 0.3333, 0.3846], ["Ga", 0.3333, 0.6667, 0.3846], ["Ga", 0.3333, 0.1667, 0.3846], ["Ga", 0.5, 0.5, 0.3846], ["Ga", 0.6667, 0.8333, 0.3846], ["Ga", 0.5, 0.0, 0.3846], ["Ga", 0.6667, 0.3333, 0.3846], ["Ga", 0.8333, 0.6667, 0.3846], ["Ga", 0.8333, 0.1667, 0.3846], ["N", 0.1667, 0.6667, 0.3707], ["N", 0.3333, 1.0, 0.3707], ["N", 0.1667, 0.1667, 0.3707], ["N", 0.3333, 0.5, 0.3707], ["N", 0.5, 0.8333, 0.3707], ["N", 0.5, 0.3333, 0.3707], ["N", 0.6667, 0.6667, 0.3707], ["N", 0.8333, 1.0, 0.3707], ["N", 0.6667, 0.1667, 0.3707], ["N", 0.8333, 0.5, 0.3707], ["N", 0.0, 0.8333, 0.3707], ["N", 1.0, 0.3333, 0.3707], ["H", 0.3333, 1.0, 0.3485], ["H", 0.1667, 0.1667, 0.3485], ["H", 0.3333, 0.5, 0.3485], ["H", 0.5, 0.8333, 0.3485], ["H", 0.6667, 0.6667, 0.3485], ["H", 0.6667, 0.1667, 0.3485], ["H", 0.8333, 0.5, 0.3485], ["H", 0.0, 0.8333, 0.3485], ["H", 1.0, 0.3333, 0.3485], ["Ga", 0.9978, 0.499, 1.0], ["Ga", 0.1617, 0.8293, 0.9968], ["Ga", 0.9977, 0.9966, 0.9995], ["Ga", 0.1665, 0.328, 0.0037], ["Ga", 0.329, 0.6621, 0.9998], ["Ga", 0.3314, 0.1616, 0.0], ["Ga", 0.494, 0.4963, 0.9992], ["Ga", 0.6627, 0.8293, 0.0008], ["Ga", 0.5003, 0.9976, 0.9993], ["Ga", 0.664, 0.3286, 0.0032], ["Ga", 0.8272, 0.6601, 0.0017], ["Ga", 0.8371, 0.1684, 0.999], ["N", 0.165, 0.6663, 0.013], ["N", 0.3321, 0.9935, 0.013], ["N", 0.1641, 0.1588, 0.0152], ["N", 0.3332, 0.5, 0.0152], ["N", 0.4964, 0.829, 0.0135], ["N", 0.4955, 0.3314, 0.0137], ["N", 0.6611, 0.6629, 0.0142], ["N", 0.8307, 0.9975, 0.0129], ["N", 0.6674, 0.1613, 0.0141], ["N", 0.8321, 0.4976, 0.0156], ["N", 0.9956, 0.8286, 0.0133], ["N", 0.0008, 0.3341, 0.0143], ["Ga", 0.1665, 0.6673, 0.0558], ["Ga", 0.3329, 0.9984, 0.0557], ["Ga", 0.1665, 0.1649, 0.057], ["Ga", 0.3342, 0.501, 0.057], ["Ga", 0.4992, 0.8328, 0.0562], ["Ga", 0.4986, 0.3334, 0.0564], ["Ga", 0.6657, 0.6659, 0.0566], ["Ga", 0.8335, 0.0, 0.056], ["Ga", 0.6669, 0.1651, 0.0565], ["Ga", 0.8339, 0.5003, 0.0572], ["Ga", 0.0002, 0.833, 0.0559], ["Ga", 0.9997, 0.3338, 0.0567], ["N", 0.0, 0.5, 0.0705], ["N", 0.1667, 0.8333, 0.0705], ["N", 0.0, 0.0, 0.0705], ["N", 0.1667, 0.3333, 0.0705], ["N", 0.3333, 0.6667, 0.0705], ["N", 0.3333, 0.1667, 0.0705], ["N", 0.5, 0.5, 0.0705], ["N", 0.6667, 0.8333, 0.0705], ["N", 0.5, 0.0, 0.0705], ["N", 0.6667, 0.3333, 0.0705], ["N", 0.8333, 0.6667, 0.0705], ["N", 0.8333, 0.1667, 0.0705], ["Ga", 0.0, 0.5, 0.1131], ["Ga", 0.1667, 0.8333, 0.1131], ["Ga", 0.0, 0.0, 0.1131], ["Ga", 0.1667, 0.3333, 0.1131], ["Ga", 0.3333, 0.6667, 0.1131], ["Ga", 0.3333, 0.1667, 0.1131], ["Ga", 0.5, 0.5, 0.1131], ["Ga", 0.6667, 0.8333, 0.1131], ["Ga", 0.5, 0.0, 0.1131], ["Ga", 0.6667, 0.3333, 0.1131], ["Ga", 0.8333, 0.6667, 0.1131], ["Ga", 0.8333, 0.1667, 0.1131], ["N", 0.1667, 0.6667, 0.127], ["N", 0.3333, 1.0, 0.127], ["N", 0.1667, 0.1667, 0.127], ["N", 0.3333, 0.5, 0.127], ["N", 0.5, 0.8333, 0.127], ["N", 0.5, 0.3333, 0.127], ["N", 0.6667, 0.6667, 0.127], ["N", 0.8333, 1.0, 0.127], ["N", 0.6667, 0.1667, 0.127], ["N", 0.8333, 0.5, 0.127], ["N", 0.0, 0.8333, 0.127], ["N", 1.0, 0.3333, 0.127], ["Ga", 0.1667, 0.6667, 0.1696], ["Ga", 0.3333, 1.0, 0.1696], ["Ga", 0.1667, 0.1667, 0.1696], ["Ga", 0.3333, 0.5, 0.1696], ["Ga", 0.5, 0.8333, 0.1696], ["Ga", 0.5, 0.3333, 0.1696], ["Ga", 0.6667, 0.6667, 0.1696], ["Ga", 0.8333, 1.0, 0.1696], ["Ga", 0.6667, 0.1667, 0.1696], ["Ga", 0.8333, 0.5, 0.1696], ["Ga", 0.0, 0.8333, 0.1696], ["Ga", 1.0, 0.3333, 0.1696], ["N", 0.0, 0.5, 0.1835], ["N", 0.1667, 0.8333, 0.1835], ["N", 0.0, 0.0, 0.1835], ["N", 0.1667, 0.3333, 0.1835], ["N", 0.3333, 0.6667, 0.1835], ["N", 0.3333, 0.1667, 0.1835], ["N", 0.5, 0.5, 0.1835], ["N", 0.6667, 0.8333, 0.1835], ["N", 0.5, 0.0, 0.1835], ["N", 0.6667, 0.3333, 0.1835], ["N", 0.8333, 0.6667, 0.1835], ["N", 0.8333, 0.1667, 0.1835], ["Ga", 0.0, 0.5, 0.2261], ["Ga", 0.1667, 0.8333, 0.2261], ["Ga", 0.0, 0.0, 0.2261], ["Ga", 0.1667, 0.3333, 0.2261], ["Ga", 0.3333, 0.6667, 0.2261], ["Ga", 0.3333, 0.1667, 0.2261], ["Ga", 0.5, 0.5, 0.2261], ["Ga", 0.6667, 0.8333, 0.2261], ["Ga", 0.5, 0.0, 0.2261], ["Ga", 0.6667, 0.3333, 0.2261], ["Ga", 0.8333, 0.6667, 0.2261], ["Ga", 0.8333, 0.1667, 0.2261], ["N", 0.1667, 0.6667, 0.2401], ["N", 0.3333, 1.0, 0.2401], ["N", 0.1667, 0.1667, 0.2401], ["N", 0.3333, 0.5, 0.2401], ["N", 0.5, 0.8333, 0.2401], ["N", 0.5, 0.3333, 0.2401], ["N", 0.6667, 0.6667, 0.2401], ["N", 0.8333, 1.0, 0.2401], ["N", 0.6667, 0.1667, 0.2401], ["N", 0.8333, 0.5, 0.2401], ["N", 0.0, 0.8333, 0.2401], ["N", 1.0, 0.3333, 0.2401], ["H", 0.3333, 1.0, 0.2623], ["H", 0.1667, 0.1667, 0.2623], ["H", 0.3333, 0.5, 0.2623], ["H", 0.5, 0.8333, 0.2623], ["H", 0.6667, 0.6667, 0.2623], ["H", 0.6667, 0.1667, 0.2623], ["H", 0.8333, 0.5, 0.2623], ["H", 0.0, 0.8333, 0.2623], ["H", 1.0, 0.3333, 0.2623], ["O", 0.1854, 0.6884, 0.9038], ["Al", 0.0946, 0.7578, 0.922], ["O", 0.7814, 0.9046, 0.7555], ["O", 0.9801, 0.5267, 0.7472], ["O", 0.6563, 0.8358, 0.6488], ["O", 0.0924, 0.7741, 0.7817], ["O", 0.5529, 0.4313, 0.7997], ["O", 0.6488, 0.8025, 0.959], ["O", 0.3992, 0.701, 0.8505], ["O", 0.5755, 0.7078, 0.7951], ["O", 0.5531, 0.394, 0.6964], ["O", 0.3272, 0.1327, 0.9607], ["Ta", 0.9099, 0.2316, 0.9203], ["Ta", 0.8075, 0.4728, 0.9412], ["O", 0.6918, 0.7016, 0.9083], ["O", 0.8881, 0.4349, 0.8592], ["O", 0.7431, 0.0432, 0.9141], ["O", 0.9277, 0.3059, 0.8124], ["Al", 0.5494, 0.5562, 0.7755], ["Al", 0.0984, 0.0359, 0.6901], ["O", 0.4259, 0.2145, 0.7547], ["Ta", 0.7464, 0.13, 0.8239], ["O", 0.4972, 0.8009, 0.6986], ["Ta", 0.2385, 0.715, 0.7764], ["O", 0.6776, 0.3298, 0.9642], ["O", 0.7111, 0.1801, 0.8593], ["Ta", 0.038, 0.4927, 0.8345], ["Ta", 0.1814, 0.3128, 0.8821], ["Al", 0.7625, 0.0413, 0.7395], ["O", 0.2012, 0.6795, 0.6963], ["O", 0.4998, 0.0477, 0.7015], ["O", 0.7039, 0.5107, 0.8615], ["Al", 0.9799, 0.2316, 0.7828], ["O", 0.1424, 0.2762, 0.7703], ["O", 0.3449, 0.6708, 0.6484], ["O", 0.7173, 0.6289, 0.7584], ["O", 0.7303, 0.3984, 0.7653], ["O", 0.5003, 0.2293, 0.8694], ["O", 0.9071, 0.5791, 0.8097], ["Ta", 0.4436, 0.8871, 0.7265], ["O", 0.2255, 0.2087, 0.7046], ["O", 0.1412, 0.8187, 0.6468], ["O", 0.6617, 0.4257, 0.9123], ["O", 0.5906, 0.9804, 0.7518], ["Al", 0.127, 0.8886, 0.7459], ["O", 0.4593, 0.8289, 0.9034], ["O", 0.7515, 0.0558, 0.7015], ["O", 0.8372, 0.724, 0.6487], ["O", 0.1403, 0.8342, 0.9574], ["O", 0.8756, 0.8165, 0.8049], ["Al", 0.4926, 0.7726, 0.8186], ["Al", 0.916, 0.366, 0.7278], ["O", 0.8208, 0.3337, 0.912], ["Ta", 0.8775, 0.5931, 0.7685], ["O", 0.9146, 0.6419, 0.9134], ["O", 0.9266, 0.9468, 0.7063], ["Al", 0.7606, 0.8797, 0.7951], ["Ta", 0.3068, 0.773, 0.8724], ["O", 0.8084, 0.163, 0.6498], ["O", 0.0504, 0.5391, 0.6524], ["O", 0.673, 0.3136, 0.6541], ["Ta", 0.6748, 0.1403, 0.6781], ["Ta", 0.2661, 0.2495, 0.7469], ["O", 0.3368, 0.4889, 0.6947], ["Ta", 0.9962, 0.7814, 0.8269], ["O", 0.194, 0.1954, 0.9138], ["Ta", 0.0686, 0.7142, 0.6798], ["O", 0.4867, 0.5182, 0.9577], ["Al", 0.8095, 0.7876, 0.7338], ["Al", 0.7911, 0.6525, 0.8874], ["O", 0.9495, 0.7571, 0.7407], ["Ta", 0.1865, 0.5017, 0.6776], ["Ta", 0.293, 0.4754, 0.9404], ["O", 0.6563, 0.9253, 0.8238], ["O", 0.3192, 0.6372, 0.9591], ["O", 0.1038, 0.3857, 0.9215], ["O", 0.3787, 0.82, 0.8019], ["O", 0.1336, 0.6938, 0.845], ["O", 0.6398, 0.1688, 0.7999], ["O", 0.9817, 0.1874, 0.8858], ["O", 0.1506, 0.9261, 0.9067], ["O", 0.4064, 0.1577, 0.8132], ["O", 0.5267, 0.9848, 0.6498], ["Ta", 0.328, 0.1069, 0.8485], ["O", 0.5321, 0.9836, 0.9596], ["O", 0.179, 0.3677, 0.65], ["Ta", 0.1692, 0.047, 0.9373], ["O", 0.8715, 0.0705, 0.8], ["O", 0.773, 0.6164, 0.9623], ["O", 0.0501, 0.3911, 0.7041], ["O", 0.8805, 0.2188, 0.7507], ["O", 0.3571, 0.9542, 0.8628], ["O", 0.1441, 0.5446, 0.7969], ["Ta", 0.8069, 0.8428, 0.6719], ["Ta", 0.6927, 0.3523, 0.8767], ["O", 0.8797, 0.5813, 0.6891], ["O", 0.4993, 0.4985, 0.6476], ["O", 0.1533, 0.958, 0.8328], ["O", 0.8841, 0.1934, 0.9601], ["O", 0.9751, 0.5106, 0.9605], ["O", 0.01, 0.0013, 0.9595], ["O", 0.3451, 0.4684, 0.9011], ["O", 0.2122, 0.3273, 0.9657], ["O", 0.4065, 0.4401, 0.7538], ["O", 0.1551, 0.0528, 0.7533], ["Al", 0.4928, 0.8159, 0.6619], ["O", 0.2474, 0.2266, 0.8564], ["Ta", 0.5548, 0.2795, 0.7842], ["Ta", 0.5898, 0.9037, 0.9321], ["Ta", 0.3979, 0.3707, 0.6763], ["O", 0.7636, 0.3088, 0.705], ["O", 0.1278, 0.8938, 0.7006], ["O", 0.2796, 0.8773, 0.7452], ["O", 0.9151, 0.767, 0.8621], ["Al", 0.6517, 0.6513, 0.9435], ["O", 0.3498, 0.6983, 0.7484], ["Al", 0.7199, 0.4249, 0.686], ["O", 0.0022, 0.0022, 0.655], ["O", 0.3294, 0.2049, 0.6523], ["O", 0.7102, 0.7204, 0.7013], ["O", 0.1446, 0.4336, 0.8561]]}, "definitions": "The barrier for holes is the channel's valence edge less the insulator's, and that for electrons is the insulator's conduction edge less the channel's. By our own rule, the glass's valence edge passes over one filled level for every 20 anions, which in oxides usually puts it 0.2 to 0.7 eV under the highest, and with nitrogen can put it further. Its conduction edge passes over up to as many empty levels that are spread over fewer than ten atoms.", "run_times": ["r²SCAN and HSE06 on the channel's crystal (4 atoms): 11 s on 16 vCPUs (Intel Xeon).", "melt, quench and vibrations of the glass with PET-MAD, 6 runs (105 atoms): 1,544 to 1,998 s each on 4 vCPUs (AMD EPYC, Intel Xeon).", "r²SCAN relaxation of the glass in the DFT code, 6 runs (105 atoms): 143 to 488 s each on 16 vCPUs (AMD EPYC).", "levels of the glass in the DFT code, once with HSE06 and twice with dielectric-dependent PBE0, 6 runs (105 atoms): 181 to 343 s each on 16 vCPUs (AMD EPYC).", "melt and quench of the insulator on the channel with PET-MAD, 10 runs (289 atoms): 685 to 1,797 s each on 16 vCPUs (AMD EPYC, Intel Xeon).", "r²SCAN relaxation of the stack in the DFT code, 10 runs (379 atoms): 431 to 645 s each on 16 vCPUs (AMD EPYC, Intel Xeon)."]}